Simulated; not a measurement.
{"formula": "MnNb2O6", "space_group": "Pbcn", "property": "the electronic and static permittivities, Born charges and optical vibrations at Γ", "method": {"name": "the dielectric response, starting from the crystal as relaxed in PBE", "program": "our DFT code", "run_in": "PBE", "as_run": ["Our DFT code calculated the response to a field and the vibrations at Γ by perturbation theory in PBE, for the relaxed crystal, in its magnetic order."], "by_quantity": ["birefringence: PBE, of the electrons alone, at long wavelengths; in size", "refractive index: PBE, of the electrons alone, at long wavelengths"], "in_general": "Perturbation theory gives the electronic permittivity and, except in most magnets, the Born charges. Where it can't take the ground state's functional, another stands in. Harmonic vibrations give the ions' part. Against measurements, r²SCAN's electronic permittivity was typically 5% off (HSE06's 2%), at worst 31% high or 66% low, and the top frequency 3%. Across 120 crystals, r²SCAN's static permittivity was typically 4% off below 20, and 21% above. Our DFT code gives the electrons' response and force constants. A repeat uses VASP. Our own scripts take slopes where runs give only forces or Berry phases, impose symmetry and sum rules, find the modes, and apply Gonze and Lee's formulas."}, "notes": ["Our DFT code calculated the response to a field and the vibrations at Γ by perturbation theory in PBE, for the relaxed crystal, in its magnetic order."], "structure": {"cell": {"a": 14.447, "b": 5.823, "c": 5.098}, "sites": [["Mn", "4c", 0, 0.1697, 0.25], ["Nb", "8d", 0.1616, 0.3205, 0.7559], ["O", "8d", 0.0805, 0.1199, 0.9069], ["O", "8d", 0.0976, 0.3961, 0.4345], ["O", "8d", 0.2445, 0.3717, 0.0861]], "relaxed_in": "PBE", "starting_structure": "a measured one from the Crystallography Open Database"}, "values": {"electronic_permittivity": 6.97, "static_permittivity": 29.3, "refractive_index": 2.64, "birefringence": 0.156, "lowest_optical_vibration_at_Γ_in_cm⁻¹": 63, "highest_vibration_at_Γ_without_the_longitudinal_shift_in_cm⁻¹": 786, "highest_vibration_at_Γ_with_the_longitudinal_shift_in_cm⁻¹": 792}, "notes_on_the_results": {"notes": ["Electronic permittivity ε∞, with the ions held: 7.31 along a, 6.49 along b and 7.11 along c, with a mean of 6.97. Well below the gap and above the vibrations, the mean gives a refractive index of 2.640, and the birefringence is 0.156.", "Born charges in e, as means over directions: Mn +2.85 (principal values +2.65, +2.66 and +3.23), Nb +6.30 (principal values +5.17, +6.41 and +7.33), O1 −2.22 (principal values −4.00, −1.56 and −1.10), O2 −2.55 (principal values −4.29, −2.25 and −1.10), O3 −2.96 (principal values −5.39, −2.51 and −0.97).", "Static permittivity, with the ions free and the cell held: 24.5 along a, 25.2 along b and 38.3 along c, with a mean of 29.3. Of the 22.4 that the ions add to the mean, 7.13 comes from the vibration at 211 cm⁻¹ (kinetic energy 73% O, 16% Nb and 11% Mn), 3.02 from that at 175 cm⁻¹ (61% Mn and 35% O) and 1.94 from that at 229 cm⁻¹ (54% Nb and 46% O). The lowest vibration that adds 0.1 or more is at 118 cm⁻¹ (68% Nb and 28% Mn), and adds 0.21. The polar vibrations' mean frequency, weighted by what each adds and taken over inverse squares, is 219 cm⁻¹.", "Optical vibrations at Γ, without the longitudinal shift, run from 63 to 786 cm⁻¹, and number 105. The lowest one's kinetic energy is 71% Nb and 29% O, and the highest one's 83% O and 17% Nb. With the field that a long polar wave brings, the highest frequency in any direction is 792 cm⁻¹."]}, "run_times": {"this_calculation": ["Our DFT code, PBE DFPT Γ-point phonons, permittivity and Born charges with their ground state (36 atoms, 40 k-points, 320-point k-mesh for the field's response in a reduced basis, spin-polarised): 61 min on 16 vCPUs (AMD EPYC)."]}}